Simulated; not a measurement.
{"formula": "CsCu3O2", "space_group": "P-3m1", "property": "Seebeck coefficient against doping and temperature", "of": {"carriers": "electrons"}, "method": {"name": "Boltzmann equation at a constant relaxation time, on r²SCAN's bands with spin–orbit coupling", "program": "The DFT code and BoltzTraP2 26.3.1", "known_error": "In our only tests with gaps over 1 eV in r²SCAN, on three oxides and TiCoSb, whose gaps reach 2.2 eV, it fell short of all 14 measured coefficients, typically by a third."}, "notes": ["BoltzTraP2 interpolated the bands from 143 k-points that symmetry leaves distinct, and misses further points near the edges by about 1 meV.", "Each mass is that of one parabolic band with as many electrons and the same conductivity or Seebeck coefficient.", "The values without an axis are for grains of all orientations side by side.", "While one sign of carrier conducts, the coefficient depends on how the relaxation time changes with energy, and not on its length. The second set of values has scattering in proportion to the density of states, which in doped crystals missed measurements by more, nearly always falling short, and sometimes had the wrong sign.", "Doping only moves the Fermi level in the static crystal's bands, which is crude at 10²¹ per cm³. Phonon drag and polarons are left out, and whether the crystal can be so doped or so heated isn't calculated.", "The remaining notes are on the crystal's structure and ground state.", "r²SCAN puts Cu's and Ag's filled d levels too high, so such a compound's gap is typically 0.8 to 1.5 eV too narrow, and can close."], "caution": "Some of these results are doubtful; see the notes after them.", "values": {"net_doping_per_cm3": [1e+18, 1e+19, 1e+20, 1e+21], "seebeck_coefficient_microvolt_per_K": {"300 K": [-570, -372, -186, -71], "600 K": [-678, -480, -287, -121], "900 K": [-733, -535, -339, -154]}, "seebeck_coefficient_with_scattering_by_density_of_states_microvolt_per_K": {"300 K": [-528, -331, -142, -36], "600 K": [-610, -412, -219, -72], "900 K": [-666, -468, -273, -106]}, "seebeck_coefficient_by_axis_microvolt_per_K": {"a": {"300 K": [-564, -367, -180, -66], "600 K": [-667, -470, -277, -113], "900 K": [-721, -523, -327, -143]}, "c": {"300 K": [-614, -417, -228, -87], "600 K": [-729, -531, -334, -148], "900 K": [-778, -580, -382, -186]}}, "conductivity_over_relaxation_time_1e18_per_ohm_m_s": {"300 K": [0.023, 0.23, 2.3, 27], "600 K": [0.024, 0.24, 2.4, 26], "900 K": [0.024, 0.24, 2.4, 24]}, "conductivity_over_relaxation_time_by_axis_1e18_per_ohm_m_s": {"a": {"300 K": [0.03, 0.3, 3.0, 31], "600 K": [0.03, 0.3, 3.0, 29], "900 K": [0.029, 0.29, 2.9, 27]}, "c": {"300 K": [0.0075, 0.076, 0.87, 18], "600 K": [0.012, 0.12, 1.3, 18], "900 K": [0.015, 0.15, 1.6, 18]}}, "undoped_seebeck_coefficient_microvolt_per_K": {"900 K": -128}, "undoped_seebeck_coefficient_with_scattering_by_density_of_states_microvolt_per_K": {"900 K": -353}, "undoped_seebeck_coefficient_by_axis_microvolt_per_K": {"a": {"900 K": 6}, "c": {"900 K": -1111}}, "undoped_conductivity_over_relaxation_time_1e18_per_ohm_m_s": {"900 K": 0.0003}, "undoped_conductivity_over_relaxation_time_by_axis_1e18_per_ohm_m_s": {"a": {"900 K": 0.00039}, "c": {"900 K": 0.00011}}, "undoped_carriers_of_each_sign_per_cm3": {"900 K": 6800000000000000.0}, "fermi_level_above_the_conduction_band_bottom_eV": {"300 K": [-0.11, -0.05, 0.03, 0.19], "600 K": [-0.27, -0.15, -0.02, 0.17], "900 K": [-0.46, -0.28, -0.09, 0.14]}, "conductivity_mass_in_electron_masses": {"300 K": [1.3, 1.2, 1.2, 1.1], "600 K": [1.2, 1.2, 1.2, 1.1], "900 K": [1.2, 1.2, 1.2, 1.2]}, "seebeck_mass_in_electron_masses": {"300 K": [1.8, 1.8, 1.8, 2.4], "600 K": [2.1, 2.1, 2.1, 2.3], "900 K": [2.1, 2.1, 2.1, 2.1]}, "highest_power_factor_over_relaxation_time_1e10_W_per_m_K2_s": {"300 K": 14, "600 K": 38, "900 K": 57}, "doping_at_that_power_factor_per_cm3": {"300 K": 8e+20, "600 K": 9e+20, "900 K": 1e+21}, "seebeck_coefficient_at_that_power_factor_microvolt_per_K": {"300 K": -81, "600 K": -129, "900 K": -157}, "with_a_coefficient_of_at_least_100_microvolt_per_K": {"highest_power_factor_over_relaxation_time_1e10_W_per_m_K2_s": {"300 K": 13}, "doping_at_that_power_factor_per_cm3": {"300 K": 5e+20}, "seebeck_coefficient_at_that_power_factor_microvolt_per_K": {"300 K": -100}}, "gap_of_these_bands_eV": 1.72}, "structure": {"cell": {"a": 5.106, "c": 5.59}, "sites": [["Cs", "1a", 0, 0, 0], ["Cu", "3f", 0.5, 0, 0.5], ["O", "2d", "1/3", "2/3", 0.3047]], "relaxed_in": "r²SCAN", "starting_structure": "a measured one from the Crystallography Open Database"}, "ground_state": {"method": "r²SCAN", "program": "dft", "energy_above_hull_meV_per_atom": 0, "magnetic_order": "none"}, "notes_on_the_results": {"notes": ["The bands have a gap of 1.72 eV, against a gap of 1.74 eV without spin–orbit coupling.", "Within 0.3 eV of their bottom, the conduction bands have minima at Γ (one valley) and at M (3 valleys, 0.10 eV higher). Valleys with a barrier of under 15 meV between them count as one.", "The undoped values hang on the gap, and the coefficient above all on the assumption that electrons and holes have the same relaxation time. At 900 K they hold only for a perfect crystal, since a real one's defects can outnumber so few carriers. At 900 K the coefficient can be tens of μV/K off, since the sums count no state over 18 kT from the Fermi level. At 300 and 600 K the gap is too wide for the sums to give them.", "The highest power factor is sought among the dopings of 10¹⁷ to 10²¹ per cm³ that give the coefficient the carriers' own sign, and leave the Fermi level within 0.5 eV of the gap. At 300 K its coefficient is under 100 μV/K in size, so the carriers' own conduction of heat would leave a poor thermoelectric."]}, "run_times": {"this_property": ["r²SCAN+SOC single point with band energies, 2 runs (6 atoms, 100 k-points): 12 s (bands at 55 k-points) and 16 s (bands at 116 k-points) on 16 vCPUs (Intel Xeon).", "BoltzTraP2, band interpolation and Boltzmann transport (6 atoms, 4 bands, 143 irreducible k-points): 4 s on 4 vCPUs (AMD EPYC).", "BoltzTraP2, band interpolation and search for valleys (6 atoms, 4 bands, 143 irreducible k-points): 2 s on 4 vCPUs (AMD EPYC).", "Together these used 7.9 vCPU-minutes."]}}